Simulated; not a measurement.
{"formula": "Ta5Cr", "space_group": "C2/m", "property": "electric field gradients and quadrupole couplings", "method": {"name": "r²SCAN", "program": "dft", "known_error": "In our tests on 74 crystals, none a known magnet or with a U, 83 quadrupole couplings lay typically 10% from the measured ones, but small ones can be far off, and in four salts with nearly degenerate d orbitals Fe's Mössbauer splittings were mostly 1.6 to 3 times too large."}, "notes": ["The gradients are for atoms at rest. Vzz is the tensor's principal value of largest size. A coupling is the size of eQVzz/h, for the isotope's tabulated quadrupole moment Q (Stone, IAEA, INDC(NDS)-0833, 2021). A site's number counts its element's sites in the structure's order.", "Spin–orbit coupling is left out, which can move the gradients at and beside Ta. In our tests it moved some heavy elements' by next to nothing, and Bi's in Bi₂Se₃ by over half.", "The gradients are those of the magnetic state, whose order, uneven filling of the orbitals or slight distortion can give a site a gradient or an asymmetry that the structure's symmetry forbids. Where it makes a site's atoms differ, the largest is given. An NQR line leaves out the hyperfine field of that order, which would split it.", "The remaining notes are on the crystal's structure and ground state.", "r²SCAN puts the magnetic metals Cr, Fe and Co too low in energy beside many of their compounds, so one that has been made can seem unstable, most of all where that element is among its competing phases."], "caution": "Some of these results are doubtful; see the notes after them.", "structure": {"cell": {"a": 10.291, "b": 3.207, "c": 6.517, "beta": 108.35}, "sites": [["Ta", "2a", 0, 0, 0], ["Ta", "4i", 0.3372, 0, 0.1804], ["Ta", "4i", 0.3432, 0, 0.6587], ["Cr", "2c", 0, 0, 0.5]], "relaxed_in": "r²SCAN", "starting_structure": "a calculated one from the Alexandria database"}, "values": {"sites": {"Ta1": {"Vzz_1e21_V_per_m2": -2.92, "asymmetry": 0.8, "isotope": "181Ta", "quadrupole_coupling_size_MHz": 224, "highest_NQR_line_MHz": 44.7}, "Ta2": {"Vzz_1e21_V_per_m2": -3.26, "asymmetry": 0.4, "isotope": "181Ta", "quadrupole_coupling_size_MHz": 250, "highest_NQR_line_MHz": 52.6}, "Ta3": {"Vzz_1e21_V_per_m2": 2.4, "asymmetry": 0.84, "isotope": "181Ta", "quadrupole_coupling_size_MHz": 184, "highest_NQR_line_MHz": 36.4}, "Cr": {"Vzz_1e21_V_per_m2": -0.9, "asymmetry": 0.8, "Vzz_axis": "at 52° to its shortest bond (to Ta)", "isotope": "53Cr", "quadrupole_coupling_size_MHz": 3.28, "highest_NQR_line_MHz": 1.81}}}, "ground_state": {"method": "r²SCAN", "program": "dft", "energy_above_hull_meV_per_atom": 78, "magnetic_order": "antiferromagnetic", "kind_of_order_is_decided_in_this_method": false}, "notes_on_the_results": {"notes": ["At Cr, a coarser mesh of k-points changes the gradient by 10%.", "By Löwdin's projections, Cr's d orbitals hold 5.25 electrons, and dxy + dx²−y² − (dxz + dyz)/2 − dz² is −0.02, with z along the axis of Vzz. These counts move charge from anions to cations, so they compare only between sites with like neighbours, and to about 0.03 electron. A positive imbalance makes Vzz more positive, but uneven p orbitals, which aren't counted, often outweigh it.", "At Ta1, Ta2 and Ta3, a coarser mesh of k-points may change the gradient by up to a quarter, or by 0.04 × 10²¹ V/m² where it is small.", "Where the asymmetry is near 1, Vzz's sign and axis say little.", "The remaining notes are on the crystal's structure and ground state.", "The magnetic order is undecided, since the lowest states are too close to rank with confidence. DFT often gives a metal weak moments that the real one lacks, so this one's may not be real."]}, "run_times": {"this_property": ["r²SCAN single point with electric field gradients, 2 runs (12 atoms, spin-polarised): 24 s (450 k-points) and 70 s (960 k-points) on 16 vCPUs (AMD EPYC).", "r²SCAN single point (12 atoms, 480 k-points, spin-polarised): 51 s on 16 vCPUs (AMD EPYC).", "Together these used 39 vCPU-minutes."]}}